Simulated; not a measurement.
{"formula": "BaCa2Zn2", "space_group": "Cmmm", "property": "orbital make-up of the electronic states", "method": {"name": "r²SCAN, with Löwdin's projections of the states", "program": "our DFT code", "known_error": "In our tests on 61 crystals, our DFT code and VASP agreed within 0.05 eV on a centre and 1 point on a share nine times in ten, but another choice of orbitals often changes a share by 10 to 60% of itself, and typically moves a centre by 0.1 eV, or by 0.3 for an early metal's d and 0.7 for a metal's p."}, "notes": ["Our DFT code projects the states on free atoms' orbitals, made orthogonal by Löwdin's method, and our own script averages over energy, so counts and shares are approximate.", "A shell's centre is the mean energy of the middle 80% of its filled states, over all its element's atoms, and its marks are the means around their 10% and 90% points. Its count includes its share of the bonds, so a formally empty shell has one too.", "In our tests against measurement (in arXiv:1505.05245 and arXiv:2007.11150), r²SCAN put the d states of Zn and Cd 1.6 to 3.2 eV too high.", "Energies are from the Fermi level, and states are counted down to −17 eV. A shell may have gaps between its marks, so its centre is a mean and needn't be a level. Weight in a distant band can pull a mark far out, and the centre too.", "Densities of states are of both spins, and are converged to about 5%, except beside narrow peaks and in dips. Those at the Fermi level are averaged over about 0.1 eV, so beside a steep edge they take in its tail.", "The rest of the states lies in shells that aren't named, such as most elements' outer s, or in no orbital, as between the atoms. Most metals' empty p shells aren't projected on, so their neighbours' counts and shares take in part of that weight.", "The empty d shells of Ba and Ca are projected on for the shares, and not for the counts.", "The d shells of Ba and Ca are wide enough to take in part of the neighbours' states, so their weight at the Fermi level can be too high.", "These states are calculated without spin–orbit coupling, which would split Ba 5p."], "structure": {"cell": {"a": 4.487, "b": 16.799, "c": 4.446}, "sites": [["Ba", "2a", 0, 0, 0], ["Ca", "4j", 0, 0.339, 0.5], ["Zn", "4i", 0, 0.2103, 0]], "relaxed_in": "r²SCAN", "starting_structure": "a calculated one from the Alexandria database"}, "values": {"filled_shells": {"Ba 5p": {"electrons_per_atom": 6.0, "centre_eV": -14.45, "lower_mark_eV": -14.6, "upper_mark_eV": -14.3}, "Zn 3d": {"electrons_per_atom": 10.0, "centre_eV": -7.34, "lower_mark_eV": -7.6, "upper_mark_eV": -7.1}}, "states_at_the_fermi_level_per_eV_per_atom": 0.84, "mean_states_per_eV_per_atom_in_ranges_from_the_fermi_level": {"−1.5 to 0 eV": 0.61, "−0.3 to 0 eV": 0.89, "0 to 0.3 eV": 0.84, "0 to 1.5 eV": 1.0}, "shares_at_the_fermi_level_percent": {"Ca 3d": 33, "Ba 5d": 29, "the rest": 38}, "states_at_the_fermi_level_per_eV_per_atom_of_its_element": {"Ba 5d": 1.19, "Ca 3d": 0.7, "Zn 3d": 0.006}}, "ground_state": {"method": "r²SCAN", "program": "our DFT code", "energy_above_hull_meV_per_atom": 22, "magnetic_order": "none"}, "notes_on_the_results": {"notes": ["Within 1.5 eV of the Fermi level the density of states, per eV and atom and averaged over about 0.1 eV, is highest (1.36) at +0.75 eV. Within 1.5 eV of the Fermi level it is lowest (0.35) at −1.35 eV."]}, "run_times": {"this_property": ["Our DFT code, r²SCAN single point with density of states, 2 runs (5 atoms, 8×8×8 k-mesh, 15×15×15 k-mesh for the density of states): 19 to 20 s each on 16 vCPUs (AMD EPYC).", "Of these, the runs added for the analysis of the shells (methods run: r²SCAN) used 5.1 vCPU-minutes.", "Of these, the runs added for the analysis of the Fermi level (methods run: r²SCAN) used 5.3 vCPU-minutes.", "A calculation may also rest on runs that weren't added for it."]}}